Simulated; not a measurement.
{"formula": "TiV8Mo3", "space_group": "P3m1", "property": "optical response and colour of a metal", "method": {"name": "r²SCAN", "program": "dft", "known_error": "In our tests on 21 metals, its reflectance near 633 nm missed the measured one by 4 percentage points in the median, but by 19 to 28 in copper, TiN and AuAl₂, and in an earlier test by 38 in VN."}, "notes": ["The spectrum is that of independent particles, without local fields or spin–orbit coupling. The free electrons' damping isn't calculated, but taken as 0.1 eV. The transitions between bands are smeared by 0.1 eV, and their lifetimes, which would smooth peaks and dips, are left out.", "A reflectance is a flat surface's at normal incidence, and the colour is that of its mirror reflection in daylight. They and ε are means over polarisations. The film is free-standing and has that mean ε, and the sunlight is AM1.5G. The sphere is far smaller than the wavelength, and a value for a range is a mean over photon energy.", "The lowest plasmon is taken as the first energy at which ε₁ rises through zero with an ε₂ under 2, or under 5 if that zero is sharp. The strongest peak of energy loss can lie far higher. Over 8 eV ε₁ often grazes zero, so the plasmon can be many eV wide, and another zero could have counted. Its energy hasn't been tested against measurement."], "structure": {"cell": {"a": 4.972, "c": 7.989}, "sites": [["Ti", "1a", 0, 0, 0], ["V", "1b", "1/3", "2/3", 0.0629], ["V", "1b", "1/3", "2/3", 0.5631], ["V", "3d", 0.1639, 0.8361, 0.3149], ["V", "3d", 0.5027, 0.4973, 0.8113], ["Mo", "1a", 0, 0, 0.6231], ["Mo", "1c", "2/3", "1/3", 0.1226], ["Mo", "1c", "2/3", "1/3", 0.5027]], "relaxed_in": "r²SCAN", "starting_structure": "a calculated one from the Alexandria database"}, "values": {"unscreened_plasma_energy_of_free_electrons_eV": 3.13, "least_unscreened_plasma_energy_over_polarisations_eV": 2.04, "polarisation_of_plasmon_and_onset": "across c", "lowest_plasmon_eV": 10.18, "interband_onset_eV": null, "reflectance_percent": {"450 nm": 60, "550 nm": 61, "633 nm": 62, "650 nm": 62}, "permittivity_at_633_nm": {"ε1": 2.1, "ε2": 36}, "interband_ε2": {"0.5 eV": 69, "0.75 eV": 57, "1 eV": 56, "1.25 eV": 50, "1.5 eV": 46, "2 eV": 35, "3 eV": 21, "5 eV": 12}, "colour_CIELAB": {"L*": 82, "a*": -1, "b*": 1, "C*": 1}, "sunlight_absorbed_by_an_opaque_piece_percent": 37, "daylight_through_a_10_nm_film_percent": 12, "width_of_hyperbolic_range_eV": 0.0, "absorption_of_a_small_sphere_in_water_um2_per_um3": {"400 to 700 nm": 9.2, "700 to 1350 nm": 2.8}, "mean_interband_ε2_from_800_to_2500_nm": 55}, "ground_state": {"method": "r²SCAN", "program": "dft", "energy_above_hull_meV_per_atom": 74, "magnetic_order": "none"}, "notes_on_the_results": {"notes": ["The free electrons' plasma energy is 3.13 eV (3.6 across c and 2.0 along c). The plasmon is given for light polarised across c, where the crystal conducts best. That polarisation's ε₁ first rises through zero at 0.41 eV, but with an ε₂ of 72 that is too damped to count as a plasmon. The lowest zero that is sharp, or has little loss, is the plasmon at 10.18 eV.", "Up to 8 eV, the mean ε₂ of the transitions between bands has a local peak of 29 at 4.0 eV. For light polarised across c, the ε₂ of the transitions between bands is already over 1 at 0.3 eV, the lowest energy that is looked at, so no onset is given. A clear window, in which it stays under 1 just above the plasmon, is looked for only where the plasmon lies under 5 eV.", "The absorption of a small sphere of it in water has no strong, clear peak between 0.5 and 5 eV, but rises to 30 μm² per μm³ by 5 eV. The sphere's plasmon needs ε₁ near −3.5 and a small ε₂.", "From 3.14 eV to 3.65 eV, ε₁ is negative for one polarisation and positive for another, and that is the widest of several such stretches. But to count as hyperbolic it has to be larger in size than ε₂ in both, and no such range is 0.05 eV wide. Within that stretch it comes nearest at 3.28 eV, where ε is 1.7 + 19i across c and −1.2 + 23i along c."]}, "run_times": {"this_property": ["r²SCAN single point with independent-particle optics (12 atoms, 450 k-points, 194 bands, k·p interpolation between the k-points): 2.9 min on 4 vCPUs (AMD EPYC)."]}}